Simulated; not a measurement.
{"formula": "Cu2VO3(PO4)", "space_group": "Cm", "property": "electric field gradients and quadrupole couplings", "method": {"name": "r²SCAN+U (U = 3 eV on Cu and 1 eV on V)", "program": "dft", "known_error": "In our tests on 74 crystals, none a known magnet or with a U, 83 quadrupole couplings lay typically 10% from the measured ones, but small ones can be far off, and in four salts with nearly degenerate d orbitals Fe's Mössbauer splittings were mostly 1.6 to 3 times too large."}, "notes": ["The gradients are for atoms at rest. Vzz is the tensor's principal value of largest size. A coupling is the size of eQVzz/h, for the isotope's tabulated quadrupole moment Q (Stone, IAEA, INDC(NDS)-0833, 2021). A site's number counts its element's sites in the structure's order.", "The gradients are those of the magnetic state, whose order, uneven filling of the orbitals or slight distortion can give a site a gradient or an asymmetry that the structure's symmetry forbids. Where it makes a site's atoms differ, the largest is given. An NQR line leaves out the hyperfine field of that order, which would split it.", "The remaining notes are on the crystal's structure and ground state.", "In our tests on ten oxides and oxychlorides of divalent Cu, the gap in r²SCAN with a U missed measured ones by 0.4 eV on average, and was from 1.0 too narrow to 0.4 too wide.", "r²SCAN+U can choose the wrong magnetic order, or give one to a crystal that really has none."], "caution": "Some of these results are doubtful; see the notes after them.", "structure": {"cell": {"a": 7.196, "b": 8.136, "c": 4.819, "beta": 111.37}, "sites": [["Cu", "4b", 0, 0.1844, 0], ["V", "2a", 0.3041, 0, 0.599], ["P", "2a", 0.7054, 0, 0.4124], ["O", "2a", 0.1121, 0, 0.2553], ["O", "2a", 0.5271, 0, 0.5253], ["O", "2a", 0.895, 0, 0.7033], ["O", "4b", 0.1982, 0.3442, 0.2354], ["O", "4b", 0.2937, 0.1659, 0.7965]], "relaxed_in": "r²SCAN+U (U = 3 eV on Cu and 1 eV on V)", "starting_structure": "a calculated one from the Open Quantum Materials Database"}, "values": {"sites": {"Cu": {"Vzz_1e21_V_per_m2": -17.1, "asymmetry": 0.09, "Vzz_axis": "at 77° to its shortest bond (to O)", "isotope": "63Cu", "quadrupole_coupling_size_MHz": 91.2, "highest_NQR_line_MHz": 45.6}, "V": {"Vzz_1e21_V_per_m2": 4.72, "asymmetry": 0.48, "isotope": "51V", "quadrupole_coupling_size_MHz": 5.94, "highest_NQR_line_MHz": 1.24}, "P": {"Vzz_1e21_V_per_m2": 4.12, "asymmetry": 0.5}, "O1": {"Vzz_1e21_V_per_m2": -4.33, "asymmetry": 0.32, "isotope": "17O", "quadrupole_coupling_size_MHz": 2.68, "highest_NQR_line_MHz": 0.789}, "O2": {"Vzz_1e21_V_per_m2": 10.2, "asymmetry": 0.01, "isotope": "17O", "quadrupole_coupling_size_MHz": 6.29, "highest_NQR_line_MHz": 1.89}, "O3": {"Vzz_1e21_V_per_m2": 9.15, "asymmetry": 0.77, "isotope": "17O", "quadrupole_coupling_size_MHz": 5.67, "highest_NQR_line_MHz": 1.56}, "O4": {"Vzz_1e21_V_per_m2": 10.1, "asymmetry": 0.54, "isotope": "17O", "quadrupole_coupling_size_MHz": 6.25, "highest_NQR_line_MHz": 1.78}, "O5": {"Vzz_1e21_V_per_m2": -5.0, "asymmetry": 0.83, "isotope": "17O", "quadrupole_coupling_size_MHz": 3.1, "highest_NQR_line_MHz": 0.842}}}, "ground_state": {"method": "r²SCAN+U", "program": "dft", "energy_above_hull_meV_per_atom": 12, "magnetic_order": "antiferromagnetic"}, "notes_on_the_results": {"notes": ["Among the atoms of Cu, Vzz lies along 2 different directions.", "By Löwdin's projections, Cu's d orbitals hold 9.21 electrons, and dxy + dx²−y² − (dxz + dyz)/2 − dz² is −0.70, with z along the axis of Vzz. These counts move charge from anions to cations, so they compare only between sites with like neighbours, and to about 0.03 electron. A positive imbalance makes Vzz more positive, but uneven p orbitals, which aren't counted, often outweigh it.", "Where the asymmetry is near 1, Vzz's sign and axis say little.", "The remaining notes are on the crystal's structure and ground state.", "The crystal's relaxation moved far from the starting structure.", "The electrons with a U may settle in several states, and this is the lowest that a search found in this cell."]}, "run_times": {"this_property": ["r²SCAN+U single point with electric field gradients (22 atoms, 144 k-points, spin-polarised): 36 s on 16 vCPUs (AMD EPYC).", "r²SCAN+U single point (22 atoms, 144 k-points, spin-polarised): 39 s on 16 vCPUs (AMD EPYC).", "Together these used 20 vCPU-minutes."]}}